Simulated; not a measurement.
{"formula": "Li2MnSnS4", "space_group": "Pna2_1", "property": "spontaneous polarisation and its reversal", "method": {"name": "r²SCAN, by the Berry phase along a path from a relaxed non-polar structure, at 0 K", "program": "The DFT code, with our own scripts for that structure, the path, the branch and the barrier", "known_error": "In our tests on 22 ferroelectric phases, the polarisation at 0 K was typically 28% from the one measured at finite temperature and usually too high, by half or more in all five with barriers under 5 meV per atom. At worst it was 6.6 times the measured one in SrBi₂Ta₂O₉ and 3.5 times in Sn₂P₂S₆, or 1.9 and 2.3 times other published values, which we took up only after seeing those misses. No measurement tests the barrier or the field."}, "notes": ["The polarisation is the change from the reference, a non-polar structure halfway to the reversed crystal, on the one branch that the Berry phase follows over 11 points of a path from there to the crystal, which are interpolated and not relaxed. It is the charge that this route carries, and one that moves other atoms, or turns whole molecules, can give another size or the opposite sign.", "The reference was relaxed with its symmetry held, and is given with its own axes, origin and order of sites.", "The shifts of the crystal's sites run from the reference to the crystal, and are measured from the mean of the S atoms.", "The reference is the top of the path. Another route could be easier.", "The ideal field comes from the path's steepest slope of the energy against the polarisation, with the whole crystal turning over at once. Real crystals switch at far lower fields, by moving the walls between domains, if they don't break down first.", "Of six far references that were found, DFT was given only the two that a learned potential, PET-OMat, chose after relaxing each itself. No value here is the potential's.", "References were sought only in the crystal's primitive cell. An antipolar order that needs a larger cell wasn't tried, and could lie far lower, even below the crystal.", "Where a cation has a lone pair, as Pb, Bi and Sn can, r²SCAN can greatly overstate the polar distortion, as it did in PbTiO₃ and Sn₂P₂S₆.", "The values leave out spin–orbit coupling.", "The remaining notes are on the crystal's structure and ground state.", "r²SCAN can choose the wrong magnetic order, or give one to a crystal that really has none."], "caution": "Some of these results are doubtful; see the notes after them.", "values": {"spontaneous_polarisation_μC_per_cm2": 57.3, "switching_barrier_upper_bound_meV_per_atom": 82.2, "polar_well_depth_upper_bound_meV_per_atom": 82.2, "ideal_switching_field_upper_bound_MV_per_cm": 27.1, "its_components_along_the_axes_μC_per_cm2": {"c": -57.3}, "quanta_between_branches_μC_per_cm2": {"c": 14.6}, "shifts_along_the_polarisation_Å": {"Li1": 0.78, "Li2": 0.79, "Mn": 0.8, "Sn": 0.8, "S1": 0.01, "S2": -0.01, "S3": -0.01, "S4": 0.01}, "reference_band_gap_eV": 0.35, "reference_energy_above_the_crystal_meV_per_atom": 82.2, "reference_structure": {"space_group": "Pnma", "cell": {"a": 14.292, "b": 5.367, "c": 8.81}, "sites": [["Li", "4c", 0.0771, 0.25, 0.2473], ["Li", "4c", 0.3368, 0.25, 0.4922], ["Mn", "4c", 0.3332, 0.25, 0.9838], ["Sn", "4c", 0.0844, 0.25, 0.7438], ["S", "4c", 0.1623, 0.25, 0.5026], ["S", "4c", 0.1625, 0.25, 0.985], ["S", "4c", 0.4053, 0.25, 0.2324], ["S", "4c", 0.4162, 0.25, 0.7434]]}}, "structure": {"cell": {"a": 13.689, "b": 8.01, "c": 6.45}, "sites": [["Li", "4a", 0.0803, 0.2467, 0], ["Li", "4a", 0.1648, 0.9977, 0.4978], ["Mn", "4a", 0.1657, 0.4935, 0.4969], ["Sn", "4a", 0.0852, 0.7441, 0.9961], ["S", "4a", 0.0804, 0.2478, 0.6189], ["S", "4a", 0.0887, 0.7439, 0.6226], ["S", "4a", 0.1669, 0.4983, 0.1215], ["S", "4a", 0.1668, 0.9916, 0.1184]], "relaxed_in": "r²SCAN", "starting_structure": "a calculated one from the Materials Project"}, "ground_state": {"method": "r²SCAN", "program": "dft", "energy_above_hull_meV_per_atom": 0, "magnetic_order": "antiferromagnetic"}, "notes_on_the_results": {"notes": ["The path has a gap at every point that was calculated.", "The search went on to far references, which take a large shear, or a shift of over 1.2 Å for some atom or 0.56 Å as a root mean square. Their paths' values are printed only for comparison, since a real crystal may well not switch by so long a route.", "A far one, in space group Pnna, lies 222 meV per atom above the crystal. Its unrelaxed path's barrier is 294 meV per atom, and it carries 15.8 μC/cm².", "A far one, in space group P2_1/c, lies 91.2 meV per atom above the crystal. Its unrelaxed path's barrier is 392 meV per atom, and it carries 28.0 μC/cm².", "The remaining notes are on the crystal's structure and ground state.", "Without a U, the gap in r²SCAN of a compound with moments on an open d shell can be several times too narrow."]}, "run_times": {"this_property": ["r²SCAN relaxation, 6 runs (32 atoms, spin-polarised): from 31 s (18 k-points, 2 steps) to 93 s (18 k-points, 16 steps) on 16 vCPUs, summing to 5.8 min.", "r²SCAN single point, 3 runs (32 atoms, 60 k-points, spin-polarised): 36 to 81 s each on 16 vCPUs (Intel Xeon), summing to 2.6 min.", "r²SCAN single point with band energies, 9 runs (32 atoms, 60 k-points, spin-polarised): from 29 s (bands at 9 k-points) to 1.9 min (bands at 48 k-points) on 16 vCPUs (Intel Xeon), summing to 10 min.", "r²SCAN single point with Berry-phase polarisation, 36 runs (32 atoms, spin-polarised): from 16 s to 71 s (both of those: 30 k-points) on 16 vCPUs, summing to 23 min.", "The learned potential PET-OMat, screening of polarisation-switching paths (32 atoms, 6 paths): 74 s on 4 vCPUs (AMD EPYC).", "Together these used 11 vCPU-hours."]}}